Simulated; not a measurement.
{"formula": "Ba2CuAgP2", "space_group": "P-6m2", "property": "band gap", "method": {"name": "HSE06, without phonons or spin–orbit coupling, but for the values that name the coupling", "program": "dft", "known_error": "In our tests on 80 compounds of Cu or Ag, HSE06 missed the measured gap by 0.35 eV on average, and was usually too narrow."}, "notes": ["The change that spin–orbit coupling makes to the gap is from HSE06 made self-consistent with it."], "caution": "The crystal's structure or ground state is in some doubt; see the notes after the results.", "values": {"band_gap_eV": 0.34, "gap_type": "indirect", "valence_top_at": "Γ", "conduction_bottom_at": "M", "least_direct_gap_eV": 1.03, "least_direct_gap_at": "Γ", "band_gap_with_spin_orbit_eV": 0.34, "least_direct_gap_with_spin_orbit_eV": 1.03}, "structure": {"cell": {"a": 4.349, "c": 8.975}, "sites": [["Ba", "2g", 0, 0, 0.2471], ["Cu", "1c", "1/3", "2/3", 0], ["Ag", "1f", "2/3", "1/3", 0.5], ["P", "1d", "1/3", "2/3", 0.5], ["P", "1e", "2/3", "1/3", 0]], "relaxed_in": "r²SCAN+rVV10", "starting_structure": "a calculated one from the Open Quantum Materials Database"}, "ground_state": {"method": "r²SCAN+rVV10", "program": "dft", "energy_above_hull_meV_per_atom": 26, "band_gap_eV": 0.0, "magnetic_order": "none"}, "notes_on_the_results": {"notes": ["The remaining notes are on the crystal's structure and ground state.", "The ground state's bands, in r²SCAN+rVV10, touch or overlap only slightly, and that functional can close a real gap."]}, "run_times": {"this_property": ["HSE06 single point with band energies (6 atoms, 108 k-points, bands at 2 k-points): 22 s on 16 vCPUs (AMD EPYC).", "r²SCAN+SOC single point with band energies (6 atoms, 256 k-points, with a search for the band edges over many further k-points): 11 s on 16 vCPUs (AMD EPYC).", "HSE06+SOC single point (6 atoms, 108 k-points): 70 s on 16 vCPUs (AMD EPYC).", "r²SCAN single point, 3 runs (6 atoms): from 7 s (81 k-points) to 17 s (864 k-points) on 4 vCPUs (AMD EPYC), summing to 33 s.", "r²SCAN single point with band energies, 3 runs (6 atoms, 405 k-points): from 8 s (bands at 10 k-points) to 17 s (bands at 147 k-points) on 4 vCPUs (AMD EPYC), summing to 35 s.", "r²SCAN single point with band energies (6 atoms, 405 k-points, bands at 412 k-points): 11 s on 16 vCPUs (AMD EPYC).", "Together these used 35 vCPU-minutes."]}}